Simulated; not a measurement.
{"formula": "InCr(BO3)2", "space_group": "R-3", "property": "lattice thermal conductivity", "of": {"temperature_K": 600}, "method": {"name": "the phonons' Boltzmann equation with three-phonon, four-phonon and isotope scattering but none by spins, and wave-like tunnelling between branches, on forces from r²SCAN+U", "program": "The DFT code, phono3py 4.13 and FourPhonon 1.3, with our own scripts for the force constants", "known_error": "In our test of r²SCAN near 300 K on 44 crystals that are bonded in three dimensions, it lay typically 13% above single crystals' measured values and 50% above polycrystals', and one in ten was off by a factor of 2. None of those was a metal or a magnet, or held hydrogen."}, "notes": ["The crystal is taken as perfectly ordered, and any mixing of its elements on one kind of site, as in a solid solution, would usually lower the conductivity, and greatly if their masses differ widely.", "The conductivity is a mean over directions, for the perfect lattice as it is at 0 K, whether or not that survives to this temperature.", "The force constants were fitted to the forces in 142 randomly displaced supercells, with Born charges found by perturbation theory with PBEsol+U, on the crystal as relaxed in that, with a U of 2.8 eV on Cr.", "The forces are those of the ferromagnetic state that was calculated, at 0 K. Heat that the spins carry is left out, and so is their scattering of phonons. That scattering would lower the lattice's part, above all where the spins are disordered. In our test at 300 K, MnF₂, MnO and MnTe, and NiO and Fe₂O₃ with a U, came out at 0.7 to 1.4 times their measured conductivities, but Cr₂O₃ at 3.4 times.", "The strongest bonds set the cubic forces' share, which says little of a loosely held atom.", "The carriers' medians are weighted by the heat that each mode carries, and that of the free path needn't be the product of the other two. These medians follow whichever modes still carry the heat, so more scattering can raise them.", "Branches are counted from the lowest at each wavevector.", "The phonons' mesh has 1,089 wavevectors, and a listed mode's share of the heat is that of all its equivalent wavevectors together. The modes nearest Γ also stand for the longer waves that the mesh misses, so their shares, and those of the lowest frequencies, depend on the mesh.", "Tunnelling between branches is in the conductivity, and is left out of the shares of the heat and of the medians.", "The heat capacity and the diffusivity too are the vibrations' alone.", "Wavevectors q are in the reciprocal axes of the conventional cell.", "The remaining notes are on the crystal's structure and ground state.", "In our tests on oxides, the gap in r²SCAN with a U missed measured ones by 0.5 eV on average, and was about as often too wide as too narrow.", "r²SCAN+U can choose the wrong magnetic order, or give one to a crystal that really has none."], "caution": "The crystal's structure or ground state is in some doubt; see the notes after the results.", "structure": {"cell": {"a": 4.711, "c": 14.91}, "sites": [["In", "3a", 0, 0, 0], ["Cr", "3b", 0, 0, 0.5], ["B", "6c", 0, 0, 0.2443], ["O", "18f", 0.0196, 0.3012, 0.2458]], "relaxed_in": "r²SCAN+U (U = 1 eV on Cr)", "starting_structure": "a calculated one, made by putting other elements into a structure from the Materials Project or the Crystallography Open Database and relaxing it with the learned potential PET-OMat"}, "values": {"conductivity_W_per_m_K": 9.6, "conductivity_by_axis_W_per_m_K": {"a": 10, "b": 10, "c": 8.3}, "isotopically_pure_conductivity_W_per_m_K": 9.7, "conductivity_in_100_nm_grains_W_per_m_K": 6.3, "conductivity_by_axis_within_one_100_nm_grain_W_per_m_K": {"a": 6.9, "b": 6.9, "c": 4.9}, "frequency_below_which_heat_is_carried_in_100_nm_grains_cm-1": {"50%": 112, "90%": 293}, "percent_of_heat_by_the_lowest_three_branches_in_100_nm_grains": 70, "lattice_thermal_diffusivity_mm2_per_s": 2.6, "isochoric_heat_capacity_MJ_per_m3_K": 3.64, "heat_carriers": {"median_free_path_nm": 40, "median_speed_km_per_s": 4.0, "median_lifetime_ps": 8.1, "percent_of_heat_capacity_that_carries_half_the_heat": 0.64}, "frequency_below_which_heat_is_carried_cm-1": {"50%": 85, "90%": 242}, "percent_of_heat_by_frequency_cm-1": {"0 to 50": 18, "50 to 100": 41, "100 to 150": 20, "150 to 200": 4, "200 to 250": 7, "250 to 300": 4, "300 to 350": 2, "over 350": 4}, "percent_of_heat_by_branch": {"1": 26, "2": 27, "3": 26, "4": 3, "5": 3, "6": 4, "7 to 30": 10}, "modes_that_carry_the_most_heat": [{"branch": 3, "at": "q = (1/11, 0, 0)", "equivalent_wavevectors": 6, "frequency_cm-1": 66, "speed_km_per_s": 8.6, "lifetime_ps": 21, "percent_of_heat": 7.0}, {"branch": 3, "at": "q = (0, 0, 1/3)", "equivalent_wavevectors": 2, "frequency_cm-1": 50, "speed_km_per_s": 6.7, "lifetime_ps": 65, "percent_of_heat": 4.9}, {"branch": 2, "at": "q = (1/11, 0, 0)", "equivalent_wavevectors": 6, "frequency_cm-1": 37, "speed_km_per_s": 5.1, "lifetime_ps": 42, "percent_of_heat": 4.9}, {"branch": 2, "at": "q = (1/11, 0, 1/3)", "equivalent_wavevectors": 6, "frequency_cm-1": 42, "speed_km_per_s": 4.0, "lifetime_ps": 57, "percent_of_heat": 3.8}, {"branch": 1, "at": "q = (0, 1/11, 1/3)", "equivalent_wavevectors": 6, "frequency_cm-1": 45, "speed_km_per_s": 4.3, "lifetime_ps": 40, "percent_of_heat": 2.9}, {"branch": 3, "at": "q = (0, 1/11, 1/3)", "equivalent_wavevectors": 6, "frequency_cm-1": 78, "speed_km_per_s": 7.2, "lifetime_ps": 12, "percent_of_heat": 2.6}, {"branch": 1, "at": "q = (1/11, 0, 1/3)", "equivalent_wavevectors": 6, "frequency_cm-1": 41, "speed_km_per_s": 3.9, "lifetime_ps": 37, "percent_of_heat": 2.3}, {"branch": 3, "at": "q = (1/11, 0, 1/3)", "equivalent_wavevectors": 6, "frequency_cm-1": 86, "speed_km_per_s": 8.0, "lifetime_ps": 8.1, "percent_of_heat": 2.1}], "heat_capacity_weighted_anharmonic_linewidth_percent_of_frequency": 1.6, "cubic_forces_at_classical_thermal_displacements_percent_of_harmonic": 18, "four_phonon_percent_of_heat_carrying_phonons_scattering": 7, "tunnelling_percent_of_conductivity": 4}, "ground_state": {"method": "r²SCAN+U", "program": "dft", "energy_above_hull_meV_per_atom": 0, "magnetic_order": "ferromagnetic", "kind_of_order_is_decided_in_this_method": false}, "notes_on_the_results": {"notes": ["The conductivity would be 8% higher without four-phonon scattering, and unchanged in the relaxation-time approximation.", "Our own correction for the longest sound waves, which phono3py's mesh samples poorly, gives 14% of the conductivity.", "The grains' walls are taken to scatter every phonon. The conductivity in grains includes 0.40 W/(m K) of tunnelling, which was calculated again with the walls' scattering added to the modes' widths. The values by axis within one grain include tunnelling.", "Tunnelling isn't calculated again for the mean values without four-phonon scattering and with one isotope of each element, but is held at 0.40 W/(m K).", "By the fitted force constants, the lowest optical mode at Γ is 188 cm⁻¹, with 46% of its kinetic energy on In, 40% on O and 11% on Cr; and the lowest mode of the waves that double the cell, at q = (0, 1/2, 1), is 122 cm⁻¹, moving the atoms mostly perpendicular to c, with 75% of its kinetic energy on In, 13% on Cr and 10% on O. A mode can be low because its atoms are heavy, so these shares needn't show which atom is held most loosely.", "A separate calculation of its harmonic spectrum, by frozen waves, found no imaginary mode at its own wavevectors.", "The remaining notes are on the crystal's structure and ground state.", "The magnetic order is undecided, since the lowest states are too close to rank with confidence.", "The gap depends on the order: in r²SCAN+U and on the same k-points, another state, with opposed spins and no net moment, has a gap that is 0.18 eV wider."]}, "run_times": {"this_property": ["Drawing of randomly displaced supercells: 2 s on 4 vCPUs (AMD EPYC).", "r²SCAN+U single point, 122 runs (spin-polarised): from 6 s (30 atoms, 18 k-points) to 20 s (50 atoms, 9 k-points) on 16 vCPUs, summing to 27 min.", "r²SCAN+U single point, 24 runs (30 atoms, spin-polarised): from 16 s (9 k-points) to 29 s (12 k-points) on 4 vCPUs (AMD EPYC), summing to 8.1 min.", "PBEsol+U single point, 2 runs (10 atoms, spin-polarised): 8 s (100 k-points) and 13 s (448 k-points) on 4 vCPUs (AMD EPYC).", "PBEsol+U relaxation (10 atoms, 100 k-points, spin-polarised, 5 steps): 11 s on 4 vCPUs (AMD EPYC).", "PBEsol+U single point with band energies (10 atoms, 448 k-points, bands at 141 k-points, spin-polarised): 10 s on 16 vCPUs (AMD EPYC).", "PBEsol+U single point with band energies, 2 runs (10 atoms, 448 k-points, spin-polarised): 14 s (bands at 38 k-points) and 15 s (bands at 57 k-points) on 4 vCPUs (AMD EPYC).", "PBEsol+U DFPT permittivity and Born charges with their ground state (10 atoms, 100 k-points, 144-point k-mesh for the field's response in a reduced basis, 600-point k-mesh for the sum of the electric susceptibility, spin-polarised): 71 s on 16 vCPUs (AMD EPYC).", "phono3py and FourPhonon, phonon Boltzmann transport with three-phonon scattering and randomly sampled four-phonon processes, after a fit of force constants to given forces (10 atoms, 1,089 three-phonon q-points): 4.2 min on 16 vCPUs (AMD EPYC).", "Together these used 9.2 vCPU-hours."]}}